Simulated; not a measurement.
{"material": "amorphous In₁₆P₁₂Te₇₂", "family": "selector and phase-change alloys", "design": {"base": "Te", "second": "In", "second_percent": 16, "third": "P", "third_percent": 12, "fourth": null, "fourth_percent": 0}, "nominal_atomic_percent": {"In": 16.0, "P": 12.0, "Te": 72.0}, "method": "One cell of this glass, which learned potentials quenched from the melt and DFT then relaxed. One cell's values scatter about the glass's. The melts were cooled under a load, which was chosen to bring six trial glasses near their measured densities. So fast a quench leaves more disorder than a real glass has, and the composition may really crystallise or unmix. VASP then calculated the cells in r²SCAN+rVV10 at one k-point, without spin. A cell counts as relaxed if no force is over 0.15 eV/Å. A learned potential proposes how the ions follow a strain or a field, and directions in which it slides are pinned. That can leave one cell's modulus a fifth too high. The moduli are Voigt's averages, an upper bound. Neighbours are counted within 0.4 Å of the sum of their covalent radii but not across four-membered rings, and their means are over the atoms. The mean bond length averages each kind of bond's median. The formation energy is from the elements' crystals and molecules, whose runs had their own cutoff and k-meshes, with no correction. The electrons' responses are plain r²SCAN's. The spectrum is of independent electrons on a finer mesh, with the empty bands raised by HSE06's shift. Tauc's line is fitted where α is 100,000 to 400,000 per cm. The index is at 1550 nm, from that spectrum alone. The index leaves out the defects' absorption, below the Tauc gap or under 0.25 eV in r²SCAN. A nearly gapless cell's index can be a fifth from the others'.", "check_against_measurements": {"summary": "Against measurements on chalcogenide films and glasses, this method's mean error, and its root-mean-square error in a change, were: density 3% low and 4% (32 cases, and 1 with no value); Young's modulus 14% low and 20% (32 cases); index 7% high and 11% (18 cases); dielectric constant κ 4% high and 24% (8 cases, and 2 with no value); Tauc gap 22% low and 29% (27 cases). Over amorphous materials of all sorts, they were 1% high and 2% for 50 bond lengths, and 1% high and 13% for 53 coordination numbers. Between like materials the Tauc gap did no better than predicting no change. There were too few cases to judge dielectric constant κ. No formation energy or thermal conductivity was compared.", "properties": {"density": {"bar": "met", "least_change_taken_as_resolved": "10%"}, "Young's modulus": {"bar": "missed, with an error in a change of 20%, against a bar of 13% and 44% for predicting no change", "least_change_taken_as_resolved": "22%"}, "refractive index": {"bar": "missed, with an error in a change of 11%, against a bar of 3.5% and 22% for predicting no change", "least_change_taken_as_resolved": "13%"}, "mean bond length": {"bar": "missed, with an error in a change of 2.7% among films, against a bar of 2% and 22% for predicting no change", "least_change_taken_as_resolved": "4%"}, "mean coordination number": {"bar": "missed, with an error in a change of 13% (15% among films), against a bar of 10% and 69% for predicting no change", "least_change_taken_as_resolved": "17%"}}, "failed": {"Tauc gap, between like materials": "an error in a change of 29%, against a bar of 9% and 24% for predicting no change"}}, "atoms_in_the_cell": {"In": 16, "P": 12, "Te": 72}, "density_g_per_cm3": 5.586, "youngs_modulus_gpa": 22.636, "mean_coordination": 2.96, "mean_bond_length_angstrom": 2.817, "formation_energy_ev_per_atom": -0.048, "bulk_modulus_gpa": 19.129, "shear_modulus_gpa": 8.687, "failures": [], "structure_from_the_learned_potential": {"cubic_cell_side_angstrom": 14.891, "positions_angstrom": {"In": [[9.27, 2.076, 13.272], [9.867, 2.15, 8.308], [0.293, 10.328, 14.271], [2.618, 14.784, 7.592], [12.694, 8.892, 6.86], [5.886, 12.116, 7.259], [14.045, 6.092, 12.255], [3.097, 4.897, 14.137], [13.795, 12.921, 6.074], [3.974, 9.252, 14.193], [10.466, 14.701, 3.636], [12.259, 10.837, 12.05], [8.371, 11.044, 3.824], [8.669, 13.501, 11.108], [12.989, 2.384, 1.29], [7.239, 14.205, 1.06]], "P": [[8.808, 7.088, 0.572], [4.085, 6.291, 7.167], [5.336, 8.903, 8.752], [3.065, 4.324, 7.543], [3.46, 7.68, 8.816], [4.582, 6.894, 10.611], [7.485, 7.658, 2.338], [6.509, 7.164, 9.516], [2.167, 4.823, 9.52], [5.573, 3.889, 8.979], [4.167, 4.721, 10.517], [6.139, 5.716, 7.865]], "Te": [[4.105, 1.158, 0.341], [7.275, 3.613, 0.283], [0.578, 13.397, 13.957], [13.746, 8.879, 3.108], [9.517, 8.423, 3.603], [9.399, 11.634, 6.479], [13.821, 7.368, 9.716], [7.345, 3.925, 10.763], [3.96, 0.976, 9.843], [6.357, 10.817, 14.464], [4.923, 6.786, 0.465], [1.417, 13.663, 11.23], [6.079, 9.928, 2.351], [10.992, 13.983, 6.394], [12.803, 4.828, 2.664], [12.661, 13.562, 13.146], [13.294, 0.227, 3.351], [2.357, 1.134, 3.539], [7.584, 1.631, 6.811], [5.007, 13.003, 2.515], [5.423, 12.107, 11.744], [6.05, 9.35, 6.429], [14.734, 0.269, 7.694], [14.054, 12.878, 1.948], [7.178, 0.1, 13.127], [1.653, 4.14, 1.548], [3.258, 12.135, 8.283], [4.582, 4.705, 3.558], [4.431, 2.808, 12.952], [13.701, 14.321, 10.501], [3.094, 6.955, 2.759], [10.835, 8.223, 11.163], [12.462, 9.909, 0.18], [3.566, 13.495, 14.387], [10.665, 4.409, 12.447], [8.543, 9.191, 12.557], [9.573, 2.39, 4.241], [9.839, 4.837, 9.491], [10.29, 9.464, 8.625], [10.766, 1.011, 0.453], [14.402, 5.96, 0.713], [14.309, 10.98, 8.148], [1.256, 4.817, 5.822], [6.904, 6.023, 4.158], [9.56, 4.858, 1.421], [0.536, 2.039, 0.039], [14.887, 9.867, 11.556], [0.263, 8.003, 5.331], [13.376, 3.454, 11.459], [9.605, 12.704, 1.878], [1.871, 10.263, 6.44], [10.486, 0.681, 10.627], [11.831, 2.302, 6.275], [9.7, 11.716, 13.083], [0.937, 12.062, 4.268], [6.412, 0.043, 8.809], [7.116, 1.803, 2.544], [6.701, 13.3, 4.767], [0.357, 2.378, 5.021], [2.171, 9.932, 1.333], [1.75, 6.883, 12.809], [7.399, 6.323, 13.497], [7.32, 11.359, 9.743], [11.767, 11.853, 9.375], [11.994, 10.485, 4.546], [12.091, 7.268, 14.111], [9.158, 6.041, 6.865], [3.331, 10.293, 11.648], [1.225, 2.688, 10.335], [11.864, 6.176, 6.164], [12.888, 4.923, 8.595], [4.16, 1.049, 5.577]]}}, "structure_relaxed_by_dft": {"cubic_cell_side_angstrom": 15.019, "positions_angstrom": {"In": [[9.294, 2.104, 13.269], [9.927, 2.141, 8.389], [0.225, 10.489, 14.504], [2.623, 14.974, 7.69], [12.932, 8.806, 7.143], [5.996, 12.336, 7.395], [13.83, 6.981, 11.929], [3.073, 4.833, 14.178], [13.965, 13.064, 6.259], [3.749, 9.045, 14.124], [10.582, 14.845, 3.717], [12.261, 10.859, 12.206], [8.455, 11.129, 3.854], [8.645, 13.668, 11.108], [13.088, 2.484, 1.14], [7.376, 14.31, 1.029]], "P": [[8.883, 7.138, 0.622], [4.269, 6.349, 7.227], [5.453, 8.982, 8.808], [3.269, 4.378, 7.663], [3.6, 7.727, 8.843], [4.709, 7.017, 10.671], [7.757, 7.602, 2.498], [6.655, 7.27, 9.612], [2.361, 4.96, 9.6], [5.68, 3.938, 9.092], [4.333, 4.837, 10.651], [6.293, 5.789, 8.017]], "Te": [[4.237, 0.963, 0.433], [7.39, 3.689, 0.243], [0.498, 13.44, 14.068], [13.875, 8.979, 3.167], [9.927, 8.584, 3.706], [9.545, 11.645, 6.566], [14.42, 7.011, 9.055], [7.494, 4.039, 10.87], [3.636, 1.191, 10.023], [6.323, 10.784, 14.545], [4.906, 6.762, 0.419], [1.232, 13.362, 11.247], [6.316, 9.712, 2.354], [11.124, 13.977, 6.461], [12.983, 4.878, 2.62], [12.755, 13.553, 13.304], [13.383, 0.437, 3.309], [2.341, 1.146, 3.599], [7.538, 1.622, 7.021], [5.125, 13.097, 2.443], [5.348, 12.286, 11.934], [6.117, 9.524, 6.512], [14.819, 0.319, 7.841], [14.149, 13.098, 2.097], [7.175, 0.057, 13.207], [1.676, 4.066, 1.509], [3.305, 12.31, 8.331], [4.61, 4.614, 3.307], [4.574, 2.68, 13.268], [13.777, 14.441, 10.578], [3.056, 6.88, 2.667], [10.985, 8.261, 11.382], [12.484, 10.106, 0.272], [3.592, 13.456, 14.501], [10.536, 4.653, 12.531], [8.355, 9.468, 13.025], [9.606, 2.388, 4.263], [9.934, 4.88, 9.463], [10.516, 9.51, 8.864], [10.832, 1.093, 0.334], [14.627, 6.14, 0.747], [14.544, 11.062, 8.253], [1.49, 4.882, 5.924], [6.898, 5.926, 4.159], [9.717, 4.878, 1.332], [0.554, 2.001, 14.959], [14.926, 9.765, 11.799], [0.274, 8.07, 5.349], [13.254, 4.116, 12.38], [9.762, 12.838, 1.924], [1.834, 10.322, 6.541], [10.569, 0.716, 10.747], [11.814, 2.293, 6.286], [9.737, 11.955, 13.19], [0.833, 12.188, 4.327], [6.451, 14.984, 8.931], [7.212, 1.818, 2.448], [6.787, 13.374, 4.725], [0.435, 2.49, 5.122], [2.228, 9.945, 1.305], [1.63, 6.823, 12.897], [7.464, 6.475, 13.634], [7.287, 11.412, 9.947], [11.95, 11.959, 9.52], [12.083, 10.438, 4.759], [12.33, 7.441, 14.555], [8.974, 6.035, 6.854], [3.301, 10.445, 11.693], [1.325, 2.849, 10.424], [11.677, 6.324, 5.897], [12.952, 4.875, 7.969], [4.204, 0.947, 5.591]]}}, "run_times": ["melt and quench on a learned NEP in LAMMPS, and an anneal on PET-MAD-S 1.6, 6 runs (100 atoms): 1,036 to 1,091 s each on 4 vCPUs (AMD EPYC).", "r²SCAN+rVV10 relaxation in VASP, 6 runs (100 atoms): 732 to 1,940 s each on 16 vCPUs (AMD EPYC, Intel Xeon).", "r²SCAN response to a field in VASP, 3 runs (100 atoms): 2,922 to 8,655 s each on 16 vCPUs (AMD EPYC).", "r²SCAN+rVV10 force constants in VASP, 3 runs (100 atoms): 562 to 1,053 s each on 16 vCPUs (AMD EPYC).", "r²SCAN+rVV10 elastic constants in VASP, 6 runs (100 atoms): 881 to 2,042 s each on 16 vCPUs (AMD EPYC, Intel Xeon).", "HSE06 levels in VASP, 4 runs (100 atoms): 188 to 295 s each on 16 vCPUs (AMD EPYC, Intel Xeon).", "r²SCAN optical spectrum in VASP, 4 runs (100 atoms): 494 to 813 s each on 16 vCPUs (AMD EPYC, Intel Xeon).", "r²SCAN response to a field in VASP, with no result: 59 s on 16 vCPUs (AMD EPYC)."]}